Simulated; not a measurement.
{"formula": "Y4CO3", "space_group": "P2/c", "property": "plasma frequency and Fermi velocity", "method": {"name": "r²SCAN", "program": "The DFT code and BoltzTraP2 26.3.1", "known_error": "In our tests on 28 metals, its plasma frequencies missed the measured ones by 13% in the median and were mostly too high, most of all in the magnets Fe and FeSn, at 1.7 and 2.6 times the measured."}, "notes": ["BoltzTraP2 interpolated the bands from 5475 irreducible k-points. The sums over the Fermi surface are at 300 K, without spin–orbit coupling. The plasma frequency is Drude's, unscreened. All electrons are taken to have one mean free path λ, which isn't calculated. Correlations that make electrons heavier are left out."], "structure": {"cell": {"a": 5.963, "b": 6.906, "c": 5.975, "beta": 109.35}, "sites": [["Y", "4g", 0.2452, 0.1206, -0.0001], ["Y", "4g", 0.246, 0.3704, 0.4949], ["C", "2e", 0, 0.131, 0.25], ["O", "2e", 0, 0.6206, 0.25], ["O", "2f", 0.5, 0.3809, 0.25], ["O", "2f", 0.5, 0.8663, 0.25]], "relaxed_in": "r²SCAN", "starting_structure": "a calculated one from the Alexandria database"}, "values": {"plasma_frequency_eV": 4.81, "rms_fermi_velocity_1e5_m_per_s": 7.06, "resistivity_times_mean_free_path_1e-16_ohm_m2": 15.8, "lowest_plasma_frequency_eV": 4.25, "highest_plasma_frequency_eV": 5.23, "resistivity_times_mean_free_path_along_best_axis_1e-16_ohm_m2": 13.9, "resistivity_times_mean_free_path_along_worst_axis_1e-16_ohm_m2": 19.0}, "ground_state": {"method": "r²SCAN", "program": "dft", "energy_above_hull_meV_per_atom": 41, "magnetic_order": "none"}, "notes_on_the_results": {"notes": ["The plasma frequency is 5.23 eV at 6° from c, 4.90 at 6° from the normal to the bc plane and 4.25 along b, with a root mean square of 4.81. On their own k-mesh, these sums have 0.26 states per eV and atom at the Fermi level.", "The resistivity times λ is 13.9 × 10⁻¹⁶ Ω m² along c, 15.2 normal to the bc plane and 19.0 along b, with a harmonic mean of 15.8."]}, "run_times": {"this_property": ["r²SCAN single point with band energies, 11 runs (16 atoms, 192 k-points): from 11 s (bands at 96 k-points) to 72 s (bands at 1,825 k-points) on 16 vCPUs, summing to 6.4 min.", "BoltzTraP2, band interpolation and Boltzmann transport, 4 runs (16 atoms): from 6 s (5 bands, 267 irreducible k-points) to 26 s (6 bands, 1,952 irreducible k-points) on 4 vCPUs (AMD EPYC), summing to 47 s.", "BoltzTraP2, band interpolation and Boltzmann transport (16 atoms, 6 bands, 5,475 irreducible k-points): 70 s on 32 vCPUs (AMD EPYC).", "Together these used 2.4 vCPU-hours."]}}